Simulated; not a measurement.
{"formula": "MnSb2N4H8S4", "space_group": "C2/c", "property": "magnetic ordering temperature, exchange couplings and magnons", "method": {"name": "r²SCAN+rVV10 fit to collinear orders' energies, with a classical Monte Carlo", "program": "The DFT code and UppASD 6.0.2", "known_error": "On insulators in our tests, it came within a quarter of the measured ordering temperature for 8 of 17, and was mostly too high."}, "notes": ["These values belong to the calculated collinear order, which may well not be the real one, and another order would have others.", "The couplings are from the energies of collinear orders, with the relaxed crystal held. 12 runs were made, in cells of up to 76 atoms. The k-meshes have 10 to 20 points.", "The Curie–Weiss temperature is much rougher than an ordering temperature, and can have the wrong sign where couplings compete.", "With the same couplings, quantum spins S would have mean-field and Curie–Weiss temperatures (S + 1)/S times as large as these classical ones.", "For Cr, Mn, Fe and Ni, r²SCAN's couplings are about 1.2 to 2.2 times too strong (judging by Alaei et al., arXiv:2504.15764). Classical spins order too low, which partly hides that in the temperature.", "The values leave out spin–orbit coupling.", "The remaining notes are on the crystal's structure and ground state.", "Without a U, the gap in r²SCAN+rVV10 of a compound with moments on an open d shell can be several times too narrow.", "r²SCAN+rVV10 can choose the wrong magnetic order, or give one to a crystal that really has none."], "caution": "Some of these results are doubtful; see the notes after them.", "values": {"neel_temperature_K": null}, "structure": {"cell": {"a": 19.521, "b": 4.354, "c": 11.715, "beta": 92.6}, "sites": [["Mn", "4a", 0, 0, 0], ["Sb", "8f", 0.1973, 0.1344, 0.1397], ["N", "8f", 0.0352, 0.3629, 0.3789], ["N", "8f", 0.0682, 0.3669, 0.9269], ["H", "8f", -0.009, 0.4367, 0.3377], ["H", "8f", 0.0658, 0.2674, 0.3195], ["H", "8f", 0.0975, 0.2732, 0.8653], ["H", "8f", 0.1008, 0.4482, 0.9906], ["S", "8f", 0.0947, 0.1707, 0.6538], ["S", "8f", 0.2055, 0.2512, 0.3458]], "relaxed_in": "r²SCAN+rVV10", "starting_structure": "a measured one from the Crystallography Open Database"}, "ground_state": {"method": "r²SCAN+rVV10", "program": "dft", "energy_above_hull_meV_per_atom": 109, "magnetic_order": "antiferromagnetic"}, "notes_on_the_results": {"notes": ["The fit is too poor for any of the figures below to be given as a value. Such a misfit comes from couplings of more than two spins, from orbitals that are filled differently in different orders, or from longer couplings than could be fitted.", "They are fitted to E = −Σ J e·e over pairs of unit vectors, so a positive J favours parallel spins. There are 4 couplings, out to 10.0 Å, which take in those of longer bonds. Of the couplings, 2 are too small to tell from none, and taken as none. The fit has no separate term for one bond within that reach, at 8.71 Å, so its coupling is either missing or taken in by others. The fit misses the energies by 0.29 meV per spin, where those energies span 1.7 meV per spin. The spins are Mn 5.0 μB, by the orders' net moments.", "The chief couplings in meV, each with the first atom's number of such neighbours and how their spins lie: Mn–Mn −0.35 (2 at 4.35 Å, parallel), −0.41 (2 at 5.86 Å, opposed).", "All of one atom's couplings add up to: Mn +0.11 meV. In such a sum each counts as positive where it favours this order. In the model, parallel spins lie 0.81 meV per spin above this order, with the structure held.", "Cooled in UppASD, the model ends in a spiral or canted state, 0.70 meV per spin below this order. That gain is 92.6% of the cooled state's energy. In that state the Mn–Mn pairs at 4.35 Å that are parallel in this order have a mean cosine of −1.00.", "In a classical Monte Carlo (UppASD) the cooled state orders at 2.5 K, against 5.9 K in mean field. That state isn't the collinear order that was calculated. In one direction its order has next to no stiffness, since its layers or chains are hardly coupled or since couplings cancel, and a lone layer or chain of such spins never quite orders. So the Monte Carlo's figure is only an estimate: the temperature at which the order spreads across the finite sample that was simulated, or across one of its layers. Whether and where the real crystal orders would depend on its anisotropy and on quantum fluctuations, which are left out. The Curie–Weiss temperature is −5.9 K for these classical spins."]}, "run_times": {"this_property": ["r²SCAN+rVV10 single point, 12 runs (spin-polarised): from 10 s (38 atoms, 20 k-points) to 21 s (76 atoms, 12 k-points) on 16 vCPUs (AMD EPYC), summing to 3.2 min.", "UppASD, classical Heisenberg Monte Carlo temperature scan with the model's ground state (2 spins and 4 couplings per cell, supercells of some thousands of spins): 40 s on 16 vCPUs (AMD EPYC).", "Together these used 62 vCPU-minutes."]}}